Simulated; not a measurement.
{"formula": "Sn3Bi4", "space_group": "P-43m", "property": "effective masses", "method": {"name": "r²SCAN+rVV10 without spin–orbit coupling or phonons, as the bare bands' conductivity masses, averaged over each edge's carriers at 300 K", "program": "The DFT code and BoltzTraP2 26.3.1", "known_error": "In our tests on two lead chalcogenides, of whose gaps spin–orbit coupling takes much, masses without it were about four times the measured ones or more."}, "notes": ["The distance to the next band is the least at one k-point, among the states within 0.1 eV of the edge.", "A density-of-states mass gives the effective density of states at 300 K, and can lie under the conductivity mass where a band isn't parabolic.", "Coordinates of k are in the reciprocal axes of the conventional cell.", "The remaining notes are on the crystal's structure and ground state.", "Without spin–orbit coupling, the gap in r²SCAN+rVV10 of a compound of Pb, Bi or Po can be far wider than the real one, as it is in PbTe and Bi₂Te₃.", "With spin–orbit coupling a gap in r²SCAN+rVV10 is usually too narrow, so it needn't be nearer the real one than the gap without."], "caution": "Some of these results are doubtful; see the notes after them.", "values": {"electron_mass_mₑ": 0.079, "electron_density_of_states_mass_mₑ": 0.063, "effective_density_of_conduction_states_at_300_K_per_cm3": 4e+17, "conduction_bottom_at": "Γ", "distance_to_the_next_conduction_band_eV": 0.06, "hole_mass_mₑ": 0.37, "hole_density_of_states_mass_mₑ": 2.1, "effective_density_of_valence_states_at_300_K_per_cm3": 7.4e+19, "valence_top_at": "near k = (0.2, 0.2, 0)", "distance_to_the_next_valence_band_eV": 0.06}, "structure": {"cell": {"a": 6.38}, "sites": [["Sn", "3c", 0, 0.5, 0.5], ["Bi", "4e", 0.2114, 0.2114, 0.2114]], "relaxed_in": "r²SCAN+rVV10", "starting_structure": "a guess, made by putting other elements into another crystal's structure, and relaxing or resizing it with learned potentials"}, "ground_state": {"method": "r²SCAN+rVV10", "program": "dft", "energy_above_hull_meV_per_atom": 71, "magnetic_order": "none"}, "notes_on_the_results": {"notes": ["Spin–orbit coupling, which is left out, takes much of HSE06's gap, so the real masses may be far from these, and even several times lighter.", "With spin–orbit coupling HSE06 leaves little or no gap, so the real crystal may be a semimetal without these band edges.", "The remaining notes are on the crystal's structure and ground state.", "Spin–orbit coupling takes the ground state's density of states at the Fermi level from 0.00 to 0.10 per eV per atom."]}, "run_times": {"this_property": ["r²SCAN+rVV10 single point with band energies, 2 runs (7 atoms, 5×5×5 k-mesh): 5 s (bands at 1 k-point) and 7 s (bands at 19 k-points) on 4 vCPUs (AMD EPYC).", "r²SCAN+rVV10 single point with band energies, 5 runs (7 atoms, 5×5×5 k-mesh): from 8 s (bands at 92 k-points) to 26 s (bands at 251 k-points) on 16 vCPUs, summing to 70 s.", "BoltzTraP2, band interpolation and Boltzmann transport (7 atoms, 6 bands, 555 irreducible k-points): 11 s on 4 vCPUs (AMD EPYC).", "Together these used 20 vCPU-minutes."]}}